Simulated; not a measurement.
{"series": "A molecule breaks one of a surface atom's bonds (the etchant: HF; the proton's relay: H₂O; the surface: Ge(100)-(2×1), with one H on each dimer atom; the site: 1; the bond: to *Ge (a back bond); the atom's bonds to the solid: 3)", "what_changes": "the atom's end groups", "about": "These values are gathered from the members' own records, and the series may have further members that aren't given here. A pair of members is compared in the methods that have both. The methods disagree on it if two put it in opposite orders, each by more than any stated margin, and it's otherwise too close to tell if one is within that margin. Signs are counted likewise. A percentage is null where the mean size is within the margin. Agreement between methods doesn't show that they're right.", "quantities": [{"quantity": "the barrier from the lowest earlier minimum on the surface to the saddle, in eV", "methods_and_checks": ["Plane-wave PAW DFT on slabs in VASP 6.6.1, with no zero-point terms. A learned potential proposed the structures, r²SCAN+rVV10 converged them, and any other method is a single point on those. Where 17 saddles from the same search were set against experiments, mostly for small molecules on silicon and metals, r²SCAN+rVV10's energy from the gas was off by 0.38 eV on average (70% of their mean size), and too low in 16. Against seven measured activation energies of eliminations from silanes, halodisilanes and germanes in the gas, r²SCAN+rVV10 with zero-point terms was off by 0.18 eV on average (8%), and missed our mark on the changes between like reactions (0.28 eV off, or about 100% of their mean size). On those molecules ωB97M-V (7%) and CCSD(T) (5%) met our marks. The highest step of one atom's removal didn't predict the measured activation energies of eight whole etches of Si and SiO₂, and missed our mark. Three of those, all by halogens or their atoms, had a stage for which no path to a stable product was found, and the other five were off by 0.8 eV on average (about 80%). These checks, and any counts of repeated searches, are from calculations in our DFT code, another code. The quickest 26 of 28 steps that were searched afresh in both codes had the same sort of outcome, though in one a search found only a part of the path. Their r²SCAN+rVV10 barriers and other energies differed by a mean 0.018 eV (under 2%), and by at most 0.05 eV but for two reaction energies (0.13 and 0.28 eV), whose searches probably found different products. The other 2 weren't compared. RPBE has no dispersion term, so can put a state that dispersion binds, as it does a large adsorbed molecule, far too high. The methods' agreement is therefore also counted without it. A value “on a cluster” is a hybrid's on the slab, corrected to the named method on a cluster that is cut from it, and so isn't independent of that hybrid's."], "members": [{"member": "F", "r²SCAN+rVV10": 1.64, "HSE06-D3(BJ)": 1.85, "rev-vdW-DF2": 1.56, "RPBE": 1.66, "ωB97M-V on a cluster": 1.91}, {"member": "H", "r²SCAN+rVV10": 1.82, "HSE06-D3(BJ)": 1.95, "rev-vdW-DF2": 1.64, "RPBE": 1.67, "ωB97M-V on a cluster": 2.02}], "agreement": {"margin": 0.03, "all methods but RPBE and ωB97M-V on a cluster": {"on_each_member's_sign": {"agree": 2, "disagree": 0}, "on_each_pair's_order": {"agree": 1, "disagree": 0}}, "all methods": {"on_each_member's_sign": {"agree": 2, "disagree": 0}, "on_each_pair's_order": {"agree": 0, "disagree": 0, "too_close_to_tell": 1}}, "HSE06-D3(BJ) against r²SCAN+rVV10": {"on_each_member's_sign": {"agree": 2, "disagree": 0}, "on_each_pair's_order": {"agree": 1, "disagree": 0}, "mean_difference": 0.17, "mean_absolute_difference_as_percent_of_the_mean_size": 9.8, "mean_absolute_difference_in_changes_between_members_as_percent_of_their_mean_size": 44.4}, "rev-vdW-DF2 against r²SCAN+rVV10": {"on_each_member's_sign": {"agree": 2, "disagree": 0}, "on_each_pair's_order": {"agree": 1, "disagree": 0}, "mean_difference": -0.13, "mean_absolute_difference_as_percent_of_the_mean_size": 7.5, "mean_absolute_difference_in_changes_between_members_as_percent_of_their_mean_size": 55.6}, "RPBE against r²SCAN+rVV10": {"on_each_member's_sign": {"agree": 2, "disagree": 0}, "on_each_pair's_order": {"agree": 0, "disagree": 0, "too_close_to_tell": 1}, "mean_difference": -0.065, "mean_absolute_difference_as_percent_of_the_mean_size": 4.9, "mean_absolute_difference_in_changes_between_members_as_percent_of_their_mean_size": 94.4}, "ωB97M-V on a cluster against r²SCAN+rVV10": {"on_each_member's_sign": {"agree": 2, "disagree": 0}, "on_each_pair's_order": {"agree": 1, "disagree": 0}, "mean_difference": 0.235, "mean_absolute_difference_as_percent_of_the_mean_size": 13.6, "mean_absolute_difference_in_changes_between_members_as_percent_of_their_mean_size": 38.9}}}, {"quantity": "the largest rise on the whole way from the reactants to the products, any desorption included, in eV", "methods_and_checks": ["Plane-wave PAW DFT on slabs in VASP 6.6.1, with no zero-point terms. A learned potential proposed the structures, r²SCAN+rVV10 converged them, and any other method is a single point on those. Where 17 saddles from the same search were set against experiments, mostly for small molecules on silicon and metals, r²SCAN+rVV10's energy from the gas was off by 0.38 eV on average (70% of their mean size), and too low in 16. Against seven measured activation energies of eliminations from silanes, halodisilanes and germanes in the gas, r²SCAN+rVV10 with zero-point terms was off by 0.18 eV on average (8%), and missed our mark on the changes between like reactions (0.28 eV off, or about 100% of their mean size). On those molecules ωB97M-V (7%) and CCSD(T) (5%) met our marks. The highest step of one atom's removal didn't predict the measured activation energies of eight whole etches of Si and SiO₂, and missed our mark. Three of those, all by halogens or their atoms, had a stage for which no path to a stable product was found, and the other five were off by 0.8 eV on average (about 80%). These checks, and any counts of repeated searches, are from calculations in our DFT code, another code. The quickest 26 of 28 steps that were searched afresh in both codes had the same sort of outcome, though in one a search found only a part of the path. Their r²SCAN+rVV10 barriers and other energies differed by a mean 0.018 eV (under 2%), and by at most 0.05 eV but for two reaction energies (0.13 and 0.28 eV), whose searches probably found different products. The other 2 weren't compared. RPBE has no dispersion term, so can put a state that dispersion binds, as it does a large adsorbed molecule, far too high. The methods' agreement is therefore also counted without it. A value “on a cluster” is a hybrid's on the slab, corrected to the named method on a cluster that is cut from it, and so isn't independent of that hybrid's."], "members": [{"member": "F", "r²SCAN+rVV10": 1.64, "HSE06-D3(BJ)": 1.85, "rev-vdW-DF2": 1.56, "RPBE": 1.66, "ωB97M-V on a cluster": 1.91}, {"member": "H", "r²SCAN+rVV10": 1.82, "HSE06-D3(BJ)": 1.95, "rev-vdW-DF2": 1.64, "RPBE": 1.67, "ωB97M-V on a cluster": 2.02}], "agreement": {"margin": 0.03, "all methods but RPBE and ωB97M-V on a cluster": {"on_each_member's_sign": {"agree": 2, "disagree": 0}, "on_each_pair's_order": {"agree": 1, "disagree": 0}}, "all methods": {"on_each_member's_sign": {"agree": 2, "disagree": 0}, "on_each_pair's_order": {"agree": 0, "disagree": 0, "too_close_to_tell": 1}}, "HSE06-D3(BJ) against r²SCAN+rVV10": {"on_each_member's_sign": {"agree": 2, "disagree": 0}, "on_each_pair's_order": {"agree": 1, "disagree": 0}, "mean_difference": 0.17, "mean_absolute_difference_as_percent_of_the_mean_size": 9.8, "mean_absolute_difference_in_changes_between_members_as_percent_of_their_mean_size": 44.4}, "rev-vdW-DF2 against r²SCAN+rVV10": {"on_each_member's_sign": {"agree": 2, "disagree": 0}, "on_each_pair's_order": {"agree": 1, "disagree": 0}, "mean_difference": -0.13, "mean_absolute_difference_as_percent_of_the_mean_size": 7.5, "mean_absolute_difference_in_changes_between_members_as_percent_of_their_mean_size": 55.6}, "RPBE against r²SCAN+rVV10": {"on_each_member's_sign": {"agree": 2, "disagree": 0}, "on_each_pair's_order": {"agree": 0, "disagree": 0, "too_close_to_tell": 1}, "mean_difference": -0.065, "mean_absolute_difference_as_percent_of_the_mean_size": 4.9, "mean_absolute_difference_in_changes_between_members_as_percent_of_their_mean_size": 94.4}, "ωB97M-V on a cluster against r²SCAN+rVV10": {"on_each_member's_sign": {"agree": 2, "disagree": 0}, "on_each_pair's_order": {"agree": 1, "disagree": 0}, "mean_difference": 0.235, "mean_absolute_difference_as_percent_of_the_mean_size": 13.6, "mean_absolute_difference_in_changes_between_members_as_percent_of_their_mean_size": 38.9}}}, {"quantity": "the saddle's energy from the gas, in eV", "methods_and_checks": ["Plane-wave PAW DFT on slabs in VASP 6.6.1, with no zero-point terms. A learned potential proposed the structures, r²SCAN+rVV10 converged them, and any other method is a single point on those. Where 17 saddles from the same search were set against experiments, mostly for small molecules on silicon and metals, r²SCAN+rVV10's energy from the gas was off by 0.38 eV on average (70% of their mean size), and too low in 16. Against seven measured activation energies of eliminations from silanes, halodisilanes and germanes in the gas, r²SCAN+rVV10 with zero-point terms was off by 0.18 eV on average (8%), and missed our mark on the changes between like reactions (0.28 eV off, or about 100% of their mean size). On those molecules ωB97M-V (7%) and CCSD(T) (5%) met our marks. The highest step of one atom's removal didn't predict the measured activation energies of eight whole etches of Si and SiO₂, and missed our mark. Three of those, all by halogens or their atoms, had a stage for which no path to a stable product was found, and the other five were off by 0.8 eV on average (about 80%). These checks, and any counts of repeated searches, are from calculations in our DFT code, another code. The quickest 26 of 28 steps that were searched afresh in both codes had the same sort of outcome, though in one a search found only a part of the path. Their r²SCAN+rVV10 barriers and other energies differed by a mean 0.018 eV (under 2%), and by at most 0.05 eV but for two reaction energies (0.13 and 0.28 eV), whose searches probably found different products. The other 2 weren't compared. RPBE has no dispersion term, so can put a state that dispersion binds, as it does a large adsorbed molecule, far too high. The methods' agreement is therefore also counted without it. A value “on a cluster” is a hybrid's on the slab, corrected to the named method on a cluster that is cut from it, and so isn't independent of that hybrid's."], "members": [{"member": "F", "r²SCAN+rVV10": 0.52, "HSE06-D3(BJ)": 0.87, "rev-vdW-DF2": 0.55, "RPBE": 1.41, "ωB97M-V on a cluster": 0.93}, {"member": "H", "r²SCAN+rVV10": 0.97, "HSE06-D3(BJ)": 1.23, "rev-vdW-DF2": 0.91, "RPBE": 1.66, "ωB97M-V on a cluster": 1.3}], "agreement": {"margin": 0.03, "all methods but RPBE and ωB97M-V on a cluster": {"on_each_member's_sign": {"agree": 2, "disagree": 0}, "on_each_pair's_order": {"agree": 1, "disagree": 0}}, "all methods": {"on_each_member's_sign": {"agree": 2, "disagree": 0}, "on_each_pair's_order": {"agree": 1, "disagree": 0}}, "HSE06-D3(BJ) against r²SCAN+rVV10": {"on_each_member's_sign": {"agree": 2, "disagree": 0}, "on_each_pair's_order": {"agree": 1, "disagree": 0}, "mean_difference": 0.305, "mean_absolute_difference_as_percent_of_the_mean_size": 40.9, "mean_absolute_difference_in_changes_between_members_as_percent_of_their_mean_size": 20.0}, "rev-vdW-DF2 against r²SCAN+rVV10": {"on_each_member's_sign": {"agree": 2, "disagree": 0}, "on_each_pair's_order": {"agree": 1, "disagree": 0}, "mean_difference": -0.015, "mean_absolute_difference_as_percent_of_the_mean_size": 6.0, "mean_absolute_difference_in_changes_between_members_as_percent_of_their_mean_size": 20.0}, "RPBE against r²SCAN+rVV10": {"on_each_member's_sign": {"agree": 2, "disagree": 0}, "on_each_pair's_order": {"agree": 1, "disagree": 0}, "mean_difference": 0.79, "mean_absolute_difference_as_percent_of_the_mean_size": 106.0, "mean_absolute_difference_in_changes_between_members_as_percent_of_their_mean_size": 44.4}, "ωB97M-V on a cluster against r²SCAN+rVV10": {"on_each_member's_sign": {"agree": 2, "disagree": 0}, "on_each_pair's_order": {"agree": 1, "disagree": 0}, "mean_difference": 0.37, "mean_absolute_difference_as_percent_of_the_mean_size": 49.7, "mean_absolute_difference_in_changes_between_members_as_percent_of_their_mean_size": 17.8}}}, {"quantity": "the adsorption energy, in eV", "methods_and_checks": ["Plane-wave PAW DFT on slabs in VASP 6.6.1, with no zero-point terms. A learned potential proposed the structures, r²SCAN+rVV10 converged them, and any other method is a single point on those. Where 17 saddles from the same search were set against experiments, mostly for small molecules on silicon and metals, r²SCAN+rVV10's energy from the gas was off by 0.38 eV on average (70% of their mean size), and too low in 16. Against seven measured activation energies of eliminations from silanes, halodisilanes and germanes in the gas, r²SCAN+rVV10 with zero-point terms was off by 0.18 eV on average (8%), and missed our mark on the changes between like reactions (0.28 eV off, or about 100% of their mean size). On those molecules ωB97M-V (7%) and CCSD(T) (5%) met our marks. The highest step of one atom's removal didn't predict the measured activation energies of eight whole etches of Si and SiO₂, and missed our mark. Three of those, all by halogens or their atoms, had a stage for which no path to a stable product was found, and the other five were off by 0.8 eV on average (about 80%). These checks, and any counts of repeated searches, are from calculations in our DFT code, another code. The quickest 26 of 28 steps that were searched afresh in both codes had the same sort of outcome, though in one a search found only a part of the path. Their r²SCAN+rVV10 barriers and other energies differed by a mean 0.018 eV (under 2%), and by at most 0.05 eV but for two reaction energies (0.13 and 0.28 eV), whose searches probably found different products. The other 2 weren't compared. RPBE has no dispersion term, so can put a state that dispersion binds, as it does a large adsorbed molecule, far too high. The methods' agreement is therefore also counted without it. A value “on a cluster” is a hybrid's on the slab, corrected to the named method on a cluster that is cut from it, and so isn't independent of that hybrid's."], "members": [{"member": "F", "r²SCAN+rVV10": -1.12, "HSE06-D3(BJ)": -0.97, "rev-vdW-DF2": -1.02, "RPBE": -0.24, "ωB97M-V on a cluster": -0.97}, {"member": "H", "r²SCAN+rVV10": -0.85, "HSE06-D3(BJ)": -0.72, "rev-vdW-DF2": -0.73, "RPBE": -0.01, "ωB97M-V on a cluster": -0.72}], "agreement": {"margin": 0.03, "all methods but RPBE and ωB97M-V on a cluster": {"on_each_member's_sign": {"agree": 2, "disagree": 0}, "on_each_pair's_order": {"agree": 1, "disagree": 0}}, "all methods": {"on_each_member's_sign": {"agree": 1, "disagree": 0, "too_close_to_tell": 1}, "on_each_pair's_order": {"agree": 1, "disagree": 0}}, "HSE06-D3(BJ) against r²SCAN+rVV10": {"on_each_member's_sign": {"agree": 2, "disagree": 0}, "on_each_pair's_order": {"agree": 1, "disagree": 0}, "mean_difference": 0.14, "mean_absolute_difference_as_percent_of_the_mean_size": 14.2, "mean_absolute_difference_in_changes_between_members_as_percent_of_their_mean_size": 7.4}, "rev-vdW-DF2 against r²SCAN+rVV10": {"on_each_member's_sign": {"agree": 2, "disagree": 0}, "on_each_pair's_order": {"agree": 1, "disagree": 0}, "mean_difference": 0.11, "mean_absolute_difference_as_percent_of_the_mean_size": 11.2, "mean_absolute_difference_in_changes_between_members_as_percent_of_their_mean_size": 7.4}, "RPBE against r²SCAN+rVV10": {"on_each_member's_sign": {"agree": 1, "disagree": 0, "too_close_to_tell": 1}, "on_each_pair's_order": {"agree": 1, "disagree": 0}, "mean_difference": 0.86, "mean_absolute_difference_as_percent_of_the_mean_size": 87.3, "mean_absolute_difference_in_changes_between_members_as_percent_of_their_mean_size": 14.8}, "ωB97M-V on a cluster against r²SCAN+rVV10": {"on_each_member's_sign": {"agree": 2, "disagree": 0}, "on_each_pair's_order": {"agree": 1, "disagree": 0}, "mean_difference": 0.14, "mean_absolute_difference_as_percent_of_the_mean_size": 14.2, "mean_absolute_difference_in_changes_between_members_as_percent_of_their_mean_size": 7.4}}}, {"quantity": "the reaction energy, in eV", "methods_and_checks": ["Plane-wave PAW DFT on slabs in VASP 6.6.1, with no zero-point terms. A learned potential proposed the structures, r²SCAN+rVV10 converged them, and any other method is a single point on those. Where 17 saddles from the same search were set against experiments, mostly for small molecules on silicon and metals, r²SCAN+rVV10's energy from the gas was off by 0.38 eV on average (70% of their mean size), and too low in 16. Against seven measured activation energies of eliminations from silanes, halodisilanes and germanes in the gas, r²SCAN+rVV10 with zero-point terms was off by 0.18 eV on average (8%), and missed our mark on the changes between like reactions (0.28 eV off, or about 100% of their mean size). On those molecules ωB97M-V (7%) and CCSD(T) (5%) met our marks. The highest step of one atom's removal didn't predict the measured activation energies of eight whole etches of Si and SiO₂, and missed our mark. Three of those, all by halogens or their atoms, had a stage for which no path to a stable product was found, and the other five were off by 0.8 eV on average (about 80%). These checks, and any counts of repeated searches, are from calculations in our DFT code, another code. The quickest 26 of 28 steps that were searched afresh in both codes had the same sort of outcome, though in one a search found only a part of the path. Their r²SCAN+rVV10 barriers and other energies differed by a mean 0.018 eV (under 2%), and by at most 0.05 eV but for two reaction energies (0.13 and 0.28 eV), whose searches probably found different products. The other 2 weren't compared. RPBE has no dispersion term, so can put a state that dispersion binds, as it does a large adsorbed molecule, far too high. The methods' agreement is therefore also counted without it. A value “on a cluster” is a hybrid's on the slab, corrected to the named method on a cluster that is cut from it, and so isn't independent of that hybrid's."], "members": [{"member": "F", "r²SCAN+rVV10": 0.0, "HSE06-D3(BJ)": 0.21, "rev-vdW-DF2": 0.08, "RPBE": 0.41, "ωB97M-V on a cluster": 0.08}, {"member": "H", "note": "It's to the lowest product found. The path's own is +0.36 eV in r²SCAN+rVV10. ", "r²SCAN+rVV10": 0.17, "HSE06-D3(BJ)": 0.37, "rev-vdW-DF2": 0.23, "RPBE": 0.54}], "agreement": {"margin": 0.03, "all methods but RPBE and ωB97M-V on a cluster": {"on_each_member's_sign": {"agree": 1, "disagree": 0, "too_close_to_tell": 1}, "on_each_pair's_order": {"agree": 1, "disagree": 0}}, "all methods": {"on_each_member's_sign": {"agree": 1, "disagree": 0, "too_close_to_tell": 1}, "on_each_pair's_order": {"agree": 1, "disagree": 0}}, "HSE06-D3(BJ) against r²SCAN+rVV10": {"on_each_member's_sign": {"agree": 1, "disagree": 0, "too_close_to_tell": 1}, "on_each_pair's_order": {"agree": 1, "disagree": 0}, "mean_difference": 0.205, "mean_absolute_difference_as_percent_of_the_mean_size": 241.2, "mean_absolute_difference_in_changes_between_members_as_percent_of_their_mean_size": 5.9}, "rev-vdW-DF2 against r²SCAN+rVV10": {"on_each_member's_sign": {"agree": 1, "disagree": 0, "too_close_to_tell": 1}, "on_each_pair's_order": {"agree": 1, "disagree": 0}, "mean_difference": 0.07, "mean_absolute_difference_as_percent_of_the_mean_size": 82.4, "mean_absolute_difference_in_changes_between_members_as_percent_of_their_mean_size": 11.8}, "RPBE against r²SCAN+rVV10": {"on_each_member's_sign": {"agree": 1, "disagree": 0, "too_close_to_tell": 1}, "on_each_pair's_order": {"agree": 1, "disagree": 0}, "mean_difference": 0.39, "mean_absolute_difference_as_percent_of_the_mean_size": 458.8, "mean_absolute_difference_in_changes_between_members_as_percent_of_their_mean_size": 23.5}}}]}